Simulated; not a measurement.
{"formula": "ZnGa2Te2Se2", "space_group": "P1", "property": "spin–orbit splittings at the band edges", "method": {"name": "r²SCAN with spin–orbit coupling", "program": "dft", "known_error": "In our tests on 11 semiconductors with no atom heavier than tellurium, r²SCAN's split-off energies were typically 5% under the measured ones (in Carrier and Wei, arXiv:cond-mat/0403409), while its gaps are usually too narrow, and its spin splittings have had only one test against measurement (Sakano et al., arXiv:1205.3005)."}, "notes": ["The bands, and so the gap, were made self-consistent with spin–orbit coupling, with no atom moved.", "The remaining notes are on the crystal's structure and ground state.", "The gap in r²SCAN+rVV10 is typically 20 to 30% too narrow, by our tests.", "With spin–orbit coupling a gap in r²SCAN+rVV10 is usually too narrow, so it needn't be nearer the real one than the gap without."], "caution": "Some of these results are doubtful; see the notes after them.", "structure": {"cell": {"a": 5.717, "b": 5.787, "c": 6.928, "alpha": 113.6, "beta": 113.98, "gamma": 90.07}, "sites": [["Zn", "1a", 0, 0, 0], ["Ga", "1a", 0.2722, 0.7675, 0.4973], ["Ga", "1a", 0.4993, 0.535, 0.9952], ["Te", "1a", 0.0995, 0.1506, 0.7246], ["Te", "1a", 0.868, 0.3905, 0.2714], ["Se", "1a", 0.3942, 0.9025, 0.2544], ["Se", "1a", 0.6319, 0.6291, 0.7386]], "relaxed_in": "r²SCAN+rVV10", "starting_structure": "a calculated one from the Open Quantum Materials Database"}, "values": {"r²SCAN_gap_without_the_coupling_eV": 1.7, "r²SCAN_gap_with_the_coupling_eV": 1.55, "valence_top_at": "Γ", "conduction_bottom_at": "Γ", "valence_spin_splitting_meV": 6, "valence_spin_splitting_coefficient_α_eV_Å": 0.23, "conduction_spin_splitting_meV": 0, "conduction_spin_splitting_coefficient_α_eV_Å": 0.28}, "ground_state": {"method": "r²SCAN+rVV10", "program": "dft", "energy_above_hull_meV_per_atom": 15, "magnetic_order": "none"}, "notes_on_the_results": {"notes": ["Without the coupling, the valence edge at Γ has three levels within 314 meV. With it, the second pair of levels there lies 185 meV lower than the first, and the third 755 meV lower. The closest fit to one threefold level has a split-off energy of 625 meV. That doesn't count as a value, since levels so far apart may be unrelated, and fit by chance.", "Without the coupling, the conduction edge isn't a threefold level that lies clear of the other bands, so it gets no split-off energy.", "Spins at the valence edge: the band's two branches lie 5.5 meV apart. The edge lies 0.020 Å⁻¹ from Γ, where time reversal makes them meet, and under 1 meV higher than the band there. Near Γ they part by 2αk, with a linear coefficient α of 0.23 eV Å roughly along [2 −2 1], 0.08 roughly along [1 −1 −3], and next to nothing at right angles to both. The edge's offset is partly in a direction with less splitting, and parts the levels only as 0.012 Å⁻¹ would at the largest α. The spins keep mostly to one axis, roughly along [0 3 2]. Their component along it makes up 95% of their squared length, with each direction of k weighted by its splitting squared. But the spin–orbit field that splits the branches keeps less to one axis than the spins do, since they follow it more fully along some axes than along others. The field's share, which is the largest α² over the sum of α² along α's three principal axes, is 89%, and counts as the overall share. Rashba's pattern makes up 50% of the spins' squared length, with the same weights.", "Spins at the conduction edge: the band's two branches lie within 1 meV of each other. Near Γ they part by 2αk, with a linear coefficient α of 0.28 eV Å roughly along [1 0 2], 0.22 roughly along [2 −2 −1], and next to nothing at right angles to both. The spins mix Rashba's pattern with Dresselhaus's. Their component along any one axis makes up at most 61% of their squared length, with each direction of k weighted by its splitting squared. Rashba's pattern makes up 78% of the spins' squared length, with the same weights."]}, "run_times": {"this_property": ["r²SCAN single point, 2 runs (7 atoms): 14 s (4×4×4 k-mesh) and 45 s (240 k-points) on 4 vCPUs (AMD EPYC).", "r²SCAN single point with band energies (7 atoms, 4×4×4 k-mesh, bands at 196 k-points): 16 s on 16 vCPUs (AMD EPYC).", "r²SCAN single point with band energies, 2 runs (7 atoms, 4×4×4 k-mesh): 15 s (bands at 14 k-points) and 17 s (bands at 15 k-points) on 4 vCPUs (AMD EPYC).", "r²SCAN+SOC single point with band energies (7 atoms, 4×4×4 k-mesh, with a search for the band edges over many further k-points): 44 s on 16 vCPUs (AMD EPYC).", "Together these used 22 vCPU-minutes."]}}